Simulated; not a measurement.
{"formula": "Zr5TiPd4", "space_group": "P4/mmm", "property": "electric field gradients and quadrupole couplings", "method": {"name": "r²SCAN", "program": "our DFT code", "known_error": "In our tests on 74 crystals, none a known magnet or with a U, 83 quadrupole couplings lay typically 10% from the measured ones, but small ones can be far off, and in four salts with nearly degenerate d orbitals Fe's Mössbauer splittings were mostly 1.6 to 3 times too large."}, "notes": ["The gradients are for atoms at rest. Vzz is the tensor's principal value of largest size. A coupling is the size of eQVzz/h, for the isotope's tabulated quadrupole moment Q (Stone, IAEA, INDC(NDS)-0833, 2021). A site's number counts its element's sites in the structure's order.", "The gradients are those of the magnetic state, whose order, uneven filling of the orbitals or slight distortion can give a site a gradient or an asymmetry that the structure's symmetry forbids. Where it makes a site's atoms differ, the largest is given. An NQR line leaves out the hyperfine field of that order, which would split it."], "caution": "Some of these results are doubtful; see the notes after them.", "values": {"sites": {"Zr1": {"Vzz_1e21_V_per_m2": 0.42, "asymmetry": 0.0, "isotope": "91Zr", "quadrupole_coupling_size_MHz": 1.77, "highest_NQR_line_MHz": 0.532}, "Zr2": {"Vzz_1e21_V_per_m2": -1.7, "asymmetry": 0.0, "isotope": "91Zr", "quadrupole_coupling_size_MHz": 7.25, "highest_NQR_line_MHz": 2.18}, "Zr3": {"Vzz_1e21_V_per_m2": -0.74, "asymmetry": 0.0, "isotope": "91Zr", "quadrupole_coupling_size_MHz": 3.13, "highest_NQR_line_MHz": 0.94}, "Ti": {"Vzz_1e21_V_per_m2": 3.23, "asymmetry": 0.0, "Vzz_axis": "along c", "isotope": "49Ti", "quadrupole_coupling_size_MHz": 19.3, "highest_NQR_line_MHz": 4.14}, "Pd1": {"Vzz_1e21_V_per_m2": -1.66, "asymmetry": 0.0, "isotope": "105Pd", "quadrupole_coupling_size_MHz": 26.5, "highest_NQR_line_MHz": 7.95}, "Pd2": {"Vzz_1e21_V_per_m2": -3.38, "asymmetry": 0.0, "isotope": "105Pd", "quadrupole_coupling_size_MHz": 53.9, "highest_NQR_line_MHz": 16.2}}}, "structure": {"cell": {"a": 3.218, "c": 18.218}, "sites": [["Zr", "1a", 0, 0, 0], ["Zr", "2g", 0, 0, 0.1968], ["Zr", "2g", 0, 0, 0.3943], ["Ti", "1d", 0.5, 0.5, 0.5], ["Pd", "2h", 0.5, 0.5, 0.0921], ["Pd", "2h", 0.5, 0.5, 0.2988]], "relaxed_in": "r²SCAN", "starting_structure": "a calculated one from the Alexandria database"}, "ground_state": {"method": "r²SCAN", "program": "our DFT code", "energy_above_hull_meV_per_atom": 85, "magnetic_order": "ferromagnetic", "kind_of_order_is_decided_in_this_method": false}, "notes_on_the_results": {"notes": ["The gradient at Pd1 and Pd2 is what is left of large parts that cancel. In our repeats of gradients over 0.3 × 10²¹ V/m² that passed our other checks, our DFT code's and VASP's sizes differed by over a quarter at 3 of 36 sites of Pd and 12 of 55 of Pt.", "At Zr1, Zr2, Zr3, Pd1 and Pd2, a coarser mesh of k-points may change the gradient by up to a quarter, or by 0.04 × 10²¹ V/m² where it is small.", "The remaining notes are on the crystal's structure and ground state.", "The magnetic order is undecided, since the runs disagree on how the lowest states rank. DFT often gives a metal weak moments that the real one lacks, so this one's may not be real."]}, "run_times": {"this_property": ["Our DFT code, r²SCAN single point with electric field gradients, 2 runs (10 atoms, spin-polarised): 48 s (1,024 k-points) and 82 s (2,028 k-points) on 16 vCPUs."]}}